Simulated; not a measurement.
{"formula": "NaAsSe2", "space_group": "Pbca", "property": "relaxed structure and ground state", "method": {"name": "revPBE", "program": "dft", "in_general": "The crystal is relaxed with density functional theory in a plane-wave PAW code, using revPBE, a GGA functional, with spin. DFT starts from a learned potential's guess (PET-MAD or PET-OMat) where that lies near the starting structure, and from the starting structure too where the guess goes far. A few collinear magnetic orders are tried wherever a moment survives, and the relaxation keeps the starting symmetry unless such an order lowers it. All this is at 0 K, for perfectly ordered crystals, without zero-point energy, spin–orbit coupling, a Hubbard U or long-range dispersion forces."}, "structure": {"cell": {"a": 6.031, "b": 26.074, "c": 12.484}, "sites": [["Na", "8c", 0.2399, 0.2541, 0.1268], ["Na", "8c", 0.239, 0.4958, 0.6271], ["As", "8c", 0.213, 0.6026, 0.8521], ["As", "8c", 0.2669, 0.1478, 0.3522], ["Se", "8c", 0.175, 0.1304, 0.1604], ["Se", "8c", 0.2424, 0.2373, 0.3735], ["Se", "8c", 0.1954, 0.1197, 0.6602], ["Se", "8c", 0.2388, 0.5131, 0.8737]], "relaxed_in": "revPBE", "starting_structure": "a measured one from the Crystallography Open Database", "before_relaxation": {"space_group": "Pbca", "cell": {"a": 5.83, "b": 24.27, "c": 11.82}, "sites": [["Na", "8c", 0.199, 0.2481, 0.1247], ["Na", "8c", 0.2401, 0.5007, 0.6266], ["As", "8c", 0.2122, 0.6122, 0.8565], ["As", "8c", 0.2252, 0.1385, 0.3559], ["Se", "8c", 0.1426, 0.1219, 0.1553], ["Se", "8c", 0.2031, 0.2331, 0.3734], ["Se", "8c", 0.2068, 0.1284, 0.6553], ["Se", "8c", 0.2405, 0.5182, 0.8761]]}}, "values": {"volume_Å3_per_atom": 30.67, "density_g_per_cm3": 3.46, "formation_energy_eV_per_atom": -0.529, "band_gap_eV": 1.34, "least_direct_gap_eV": 1.34, "magnetic_order": "none"}, "measured": ["Measured at an unlisted temperature: a = 5.830 Å, b = 24.270 Å and c = 11.820 Å (Eisenmann and Schäfer, Zeitschrift für anorganische und allgemeine Chemie 456, 87, 1979; COD 1527333). The relaxed volume is 17.4% larger. In the measured cell, the relaxed fractional coordinates put the farthest atom 0.34 Å from its measured place."], "notes_on_the_results": {"notes": ["Relaxed NaAsSe₂: space group Pbca, 64 atoms in the primitive cell, 30.67 Å³ per atom, 3.46 g/cm³", "Neighbours: Na1 and Na2 have 6 Se at 3.03 to 3.34 Å [NaSe₆ octahedron, angles 74 to 105°]. As1 and As2 have 3 Se at 2.35 to 2.51 Å [AsSe₃ trigonal pyramid]. Se1 and Se3 have 2 As at 2.50 to 2.51 Å (104° apart) and 2 Na at 3.28 to 3.34 Å. Se2 and Se4 have 1 As at 2.35 Å and 4 Na at 3.03 to 3.17 Å.", "Formation energy: −0.529 eV per atom, from bcc Na (space group Im-3m), grey As (space group R-3m) and trigonal Se (space group P3_121).", "Magnetism: no moments survive from a start with parallel spins.", "Band gap (revPBE): 1.34 eV, direct, at Γ."]}, "run_times": {"this_calculation": ["The learned potential PET-MAD, first guess at the structure, which DFT may not use (64 atoms): 12 s on 4 vCPUs (Intel Xeon).", "revPBE single point (64 atoms, 8 k-points, spin-polarised): 99 s on 16 vCPUs (Intel Xeon).", "revPBE relaxation, 3 runs (64 atoms): from 54 s (8 k-points, 5 steps) to 83 s (20 k-points, 5 steps) on 16 vCPUs (AMD EPYC), summing to 3.2 min.", "revPBE single point with band energies, 2 runs (64 atoms, 8 k-points): 25 s (bands at 8 k-points) and 2.1 min (bands at 38 k-points) on 16 vCPUs (AMD EPYC).", "Together these used 2.0 vCPU-hours."]}}